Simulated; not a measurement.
{"formula": "Y3Mg3Ir2Pt", "space_group": "P-62m", "property": "relaxed structure and formation energy", "method": {"name": "r²SCAN", "program": "our DFT code", "known_error": "On alloys and other crystals with few anions or none in our tests, it missed measured formation enthalpies by 0.05 eV per atom and volumes by 1.5% on average. Its competing phases and elements may have used any of our builds. Put on one zero, their energies agreed within 0.13 meV per atom in nine of ten, but about one magnetic run in fifty ended in another state."}, "notes": ["A learned potential took the relaxation's first steps, and DFT finished it. No distortion of lower symmetry was looked for, except any that an order of spins or orbitals brings, so the crystal may be unstable against one.", "The values with spin–orbit coupling rest on a further run, with no atom moved. All the others leave it out. In our tests on six compounds, our DFT code and VASP differed by 0.01 eV per atom on average in the coupling's effect on the formation energy.", "The hull is built from a list of measured and predicted phases of these elements, in the same method. Most of those were relaxed by a learned potential and then loosely by DFT, which in a few left the potential's cell as it was.", "In our tests the cohesive energies of 22 transition metals missed by 0.4 eV per atom on average, and a compound carries its elements' errors in proportion.", "The states at the Fermi level are averaged over about 0.1 eV.", "The formation energy is relative to hcp Y (ferromagnetic in r²SCAN, unlike the real metal; the moments lower that metal by about 40 meV per Y atom), hcp Mg, fcc Ir and fcc Pt.", "Our list of phases has no other structure of this formula, so none was compared."], "values": {"formation_energy_eV_per_atom": -0.814, "energy_above_hull_meV_per_atom": 0, "cohesive_energy_eV_per_atom": 4.97, "band_gap_eV": 0.0, "states_at_fermi_level_per_eV_per_atom": 0.59, "unenhanced_sommerfeld_coefficient_mJ_per_K2_per_mol_of_atoms": 1.38, "density_g_per_cm3": 8.21, "volume_Å3_per_atom": 20.66, "magnetic_order": "none", "formation_energy_with_spin_orbit_eV_per_atom": -0.793, "band_gap_with_spin_orbit_eV": 0.0, "states_at_fermi_level_with_spin_orbit_per_eV_per_atom": 0.57, "dimensions_of_bonding": 3, "is_polar": false, "nearest_neighbours_Å": {"Mg–Pt": 2.7, "Mg–Ir": 2.8, "Y–Ir": 2.98}, "neighbours": {"Y": "4 Ir at 2.98 Å, 1 Pt at 3.02 Å and 6 Mg (2 at 3.20 and 4 at 3.31 Å)", "Mg": "2 Pt at 2.70 Å, 2 Ir at 2.80 Å, 2 Mg at 3.12 Å and 6 Y (2 at 3.20 and 4 at 3.31 Å)", "Ir": "3 Mg at 2.80 Å and 6 Y at 2.98 Å", "Pt": "6 Mg at 2.70 Å and 3 Y at 3.02 Å"}, "shortest_distances_of_other_pairs_Å": {"Y–Y": 3.81}, "lowest_mixture_of_other_formulas": [{"formula": "YMgIr", "space_group": "Pnma", "share_of_atoms": 0.667, "formation_energy_eV_per_atom": -0.714, "structure_is_from": "OQMD"}, {"formula": "YMgPt", "space_group": "Pnma", "share_of_atoms": 0.333, "formation_energy_eV_per_atom": -1.016, "structure_is_from": "our own calculations"}], "energy_above_that_mixture_meV_per_atom": 0}, "structure": {"cell": {"a": 7.299, "c": 4.031}, "sites": [["Y", "3f", 0.4132, 0, 0], ["Mg", "3g", 0.7533, 0, 0.5], ["Ir", "2d", "1/3", "2/3", 0.5], ["Pt", "1a", 0, 0, 0]], "relaxed_in": "r²SCAN", "before_relaxation": {"source": "a calculated one from the Open Quantum Materials Database", "space_group": "P-62m", "cell": {"a": 7.335, "c": 4.045}, "sites": [["Y", "3f", 0.4122, 0, 0], ["Mg", "3g", 0.7517, 0, 0.5], ["Ir", "2d", "1/3", "2/3", 0.5], ["Pt", "1a", 0, 0, 0]]}}, "notes_on_the_results": {"notes": ["The relaxed crystal is itself among the listed phases, one from OQMD.", "No lower state came from starting with parallel spins."]}, "run_times": {"relaxation_and_ground_state": ["The learned potential PET-MAD, first guess at the structure, which DFT may not use (9 atoms): 8 s on 4 vCPUs (AMD EPYC).", "Our DFT code, r²SCAN single point, 5 runs (9 atoms): from 11 s (225 k-points, light settings) to 27 s (588 k-points) on 4 vCPUs, summing to 98 s.", "Our DFT code, r²SCAN relaxation (9 atoms, 225 k-points, 5 steps): 22 s on 4 vCPUs (AMD EPYC).", "Our DFT code, r²SCAN relaxation (9 atoms, 588 k-points, 5 steps): 17 s on 16 vCPUs (AMD EPYC).", "Our DFT code, r²SCAN single point with band energies (9 atoms, 360 k-points, bands at 120 k-points): 12 s on 16 vCPUs (AMD EPYC).", "Our DFT code, r²SCAN single point with density of states (9 atoms, 112 k-points, 896-point k-mesh for the density of states): 21 s on 4 vCPUs (Intel Xeon).", "Our DFT code, r²SCAN+SOC single point with density of states (9 atoms, 112 k-points, 896-point k-mesh for the density of states): 18 s on 16 vCPUs (AMD EPYC).", "Together these used 22 vCPU-minutes."]}}